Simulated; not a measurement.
{"formula": "NiBi2", "space_group": "C2/m", "property": "electric field gradients and quadrupole couplings", "method": {"name": "r²SCAN", "program": "our DFT code", "known_error": "In our tests on 74 crystals, 83 quadrupole couplings of various elements lay typically 10% from the measured ones, and within 25% four times in five, though small ones can be far off."}, "notes": ["The gradients are for atoms at rest. Vzz is the tensor's principal value of largest size. A coupling is the size of eQVzz/h, for the isotope's tabulated quadrupole moment Q (Stone, IAEA, INDC(NDS)-0833, 2021, and for Bi arXiv:2503.19488). A site's number counts its element's sites in the structure's order. The gradients are calculated with harder PAW data than usual, which can change the gradients at elements other than Bi by about a tenth.", "Spin–orbit coupling is left out, which can move the gradients at and beside Bi. In our tests it moved some heavy elements' by next to nothing, and Bi's in Bi₂Se₃ by over half.", "The gradient at Ni is less sure than the known error says. In our repeats of gradients over 0.3 × 10²¹ V/m² that passed our other checks, our DFT code's and VASP's sizes differed by over a quarter at 17 of 48 sites of Ni and 12 of 44 of Ir, against 4% of all others.", "The remaining notes are on the crystal's structure and ground state.", "The measured crystal that matches it was made under high pressure, and may be only metastable at normal pressure.", "A real form can lie above another if it is made at high pressure or temperature. DFT can also misrank two forms, as r²SCAN puts rutile above anatase, and hcp Co above bcc."], "caution": "Some of these results are doubtful; see the notes after them.", "structure": {"cell": {"a": 13.041, "b": 4.059, "c": 5.555, "beta": 100.13}, "sites": [["Ni", "4i", 0.2307, 0, 0.3506], ["Bi", "4i", 0.1632, 0, 0.8193], ["Bi", "4i", 0.4099, 0, 0.6897]], "relaxed_in": "r²SCAN", "starting_structure": "a measured one from the Crystallography Open Database"}, "values": {"sites": {"Ni": {"Vzz_1e21_V_per_m2": -1.3, "asymmetry": 0.62, "isotope": "61Ni", "quadrupole_coupling_size_MHz": 5.08, "highest_NQR_line_MHz": 2.7}, "Bi1": {"Vzz_1e21_V_per_m2": 26.3, "asymmetry": 0.17, "Vzz_axis": "at 85° to its shortest bond (to Ni)", "isotope": "209Bi", "quadrupole_coupling_size_MHz": 269, "highest_NQR_line_MHz": 44.7}, "Bi2": {"Vzz_1e21_V_per_m2": 29.3, "asymmetry": 0.37, "Vzz_axis": "at 73° to its shortest bond (to Ni)", "isotope": "209Bi", "quadrupole_coupling_size_MHz": 299, "highest_NQR_line_MHz": 49.2}}}, "ground_state": {"method": "r²SCAN", "program": "our DFT code", "energy_above_hull_meV_per_atom": 21, "magnetic_order": "none"}, "notes_on_the_results": {"notes": ["By Löwdin's projections, Bi1's p orbital along the axis of Vzz holds 0.99 electrons, and the two across it 1.07 each on average; Bi2's p orbital along the axis of Vzz holds 0.99 electrons, and the two across it 1.13 each on average. These counts move charge from anions to cations, so they compare only between sites with like neighbours, and to about 0.03 electron. In our tests an imbalance of under 0.2 electron followed the gradient poorly.", "At Ni, a coarser mesh of k-points may change the gradient by up to a quarter, or by 0.04 × 10²¹ V/m² where it is small.", "The remaining notes are on the crystal's structure and ground state.", "Another structure of this formula, one built by analogy with a form of NiSb₂, in space group Pnnm, lies 7 meV per atom below the crystal."]}, "run_times": {"this_property": ["Our DFT code, r²SCAN single point with electric field gradients, 2 runs (6 atoms, 800 eV cutoff): 30 s (1,440 k-points) and 74 s (3,120 k-points) on 16 vCPUs (AMD EPYC).", "Our DFT code, r²SCAN single point (6 atoms, 588 k-points): 19 s on 4 vCPUs (AMD EPYC).", "Together these used 29 vCPU-minutes."]}}